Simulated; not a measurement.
{"formula": "LiAlTe2", "space_group": "I-42d", "property": "point defect", "of": {"defect": "Al on Te's site"}, "method": {"name": "HSE06 supercell at one k-point, with the atoms held where r²SCAN+rVV10 left them after a search in PBEsol, and corrected for its size", "program": "VASP 6.6.1, with our DFT code for the band gap and the permittivities, and pydefect 0.10.1 for the correction"}, "notes": ["Charges from +3 to −3 were calculated, in a supercell of 48 atoms whose images lie 11.6 Å apart. There, at one mean-value k-point, away from Γ, VASP relaxed 21 defect structures with PBEsol, and then, with r²SCAN+rVV10, the best at each charge that the defect held. A relaxation stops, often at its first step in the second functional, once it is predicted to gain under 4 meV more in the first or 8 meV in the second, and that gain is counted. One that runs out of steps may have up to 50 meV left. The size correction (after Kumagai and Oba) uses a static permittivity of 7.4 to 8.0 by axis.", "The remaining notes are on the crystal's structure and ground state.", "The gap in r²SCAN+rVV10 is typically 20 to 30% too narrow, by our tests.", "With spin–orbit coupling a gap in r²SCAN+rVV10 is usually too narrow, so it needn't be nearer the real one than the gap without."], "caution": "Some of these results are doubtful; see the notes after them.", "values": {"host_band_gap_eV": 3.08, "stable_charges": [3, 1, 0, -1, -2], "further_charges_may_be_stable": true, "transition_levels": [{"charges": "+3/+1", "above_valence_band_eV": 0.47, "below_conduction_band_eV": 2.61}, {"charges": "+1/0", "above_valence_band_eV": 1.51, "below_conduction_band_eV": 1.57}, {"charges": "0/-1", "above_valence_band_eV": 2.09, "below_conduction_band_eV": 0.99}, {"charges": "-1/-2", "above_valence_band_eV": 2.89, "below_conduction_band_eV": 0.19}]}, "structure": {"cell": {"a": 6.35, "c": 11.766}, "sites": [["Li", "4a", 0, 0, 0], ["Al", "4b", 0, 0, 0.5], ["Te", "8d", 0.2669, 0.25, 0.125]], "relaxed_in": "r²SCAN+rVV10", "starting_structure": "a measured one from the Crystallography Open Database"}, "ground_state": {"method": "r²SCAN+rVV10", "program": "our DFT code", "energy_above_hull_meV_per_atom": 0, "magnetic_order": "none"}, "notes_on_the_results": {"notes": ["VASP then ran HSE06 on six of the defect's structures and on the perfect cell, with the atoms held. Those are the states that were stable in r²SCAN or might become so, and the hybrid hasn't tested any other charge. The valence-band top is the perfect cell's highest level, moved by r²SCAN's step from its k-point to the true top, and the gap of 3.1 eV is HSE06's by our DFT code. These values leave out spin–orbit coupling, which narrows the ground state's gap by 0.22 eV.", "As the Fermi level rises through the gap, the defect's charge goes from +3 to +1, then 0, then −1, then −2. (+3/+1) lies 0.47 eV above the valence-band top and 2.61 eV below the conduction-band bottom. It takes more than one electron at once (negative U), and there the charge +2 lies 0.35 eV higher. (+1/0) lies 1.51 eV above the valence-band top and 1.57 eV below the conduction-band bottom. (0/−1) lies 2.09 eV above the valence-band top and 0.99 eV below the conduction-band bottom. (−1/−2) lies 2.89 eV above the valence-band top and 0.19 eV below the conduction-band bottom.", "Counting from the valence-band top, the study from r²SCAN+rVV10's energies, in the same gap, has (+3/+1) at 0.43 eV; (+1/0) at 1.37 eV; (0/−1) at 2.01 eV; (−1/−2) at 2.89 eV.", "At a charge of −2, with one unpaired electron and 59% of the atoms' spin on one Al and one Li, it has 2 Al at 2.50 Å and 2 Li at 2.61 to 2.74 Å, where Te had 2 Al at 2.62 Å and 2 Li at 2.75 Å, and lies 0.5 Å off the site. At a charge of −1, with two unpaired electrons and 40% of the atoms' spin on one Al, it has 2 Al at 2.51 Å and 2 Li at 2.82 Å, where Te had 2 Al at 2.62 Å and 2 Li at 2.75 Å. At a charge of 0, with one unpaired electron and 39% of the atoms' spin on one Al, it has 2 Al at 2.50 to 2.57 Å, 1 Li at 2.89 Å and 1 Te at 2.99 Å, where Te had 2 Al at 2.62 Å and 2 Li at 2.75 Å (of which 1 Li is now 3.41 Å away), and lies 0.9 Å off the site. At a charge of +1, it has 2 Al at 2.55 Å, where Te had 2 Al at 2.62 Å and 2 Li at 2.75 Å (of which 2 Li are now 3.72 to 3.83 Å away), and lies 0.7 Å off the site. At a charge of +3, it has 1 Al at 2.61 Å and 3 Te at 2.76 to 2.89 Å, where Te had 2 Al at 2.62 Å and 2 Li at 2.75 Å (of which 2 Li are now 3.37 to 3.53 Å away and 1 Al is now 5.61 Å away), and lies 2.3 Å off the site, and one Li atom has moved 0.8 Å away from the defect's site.", "That near the conduction-band bottom, and at so high a charge, (−1/−2) may not lie in the gap at all, given the error of the correction for the cell's size.", "No charge more positive than +3 was calculated, though it may reach one, so a level may be missing. Each charge's spin was chosen at a k-point that splits degenerate levels, and in PBEsol unless another came close there, so a higher one may be the true one. At a charge of +3 it has moved so far that it is really an interstitial beside a vacancy. Only the nearest neighbours are listed, so longer bonds may be left out.", "HSE06 often makes so wide a gap too narrow, by a few tenths of an eV or, in the widest, by over 2 eV, so levels may lie further from one edge or both than is given, and one just inside the true gap may be missed."], "on_the_method": {"known_error": "This sort of defect wasn't checked systematically, but donors' levels deeper than 0.1 eV were 0.3 eV from measured ones on average, and anion vacancies' 0.5 eV."}}, "run_times": {"this_property": ["Our DFT code, r²SCAN single point, 2 runs (8 atoms): 8 s (36 k-points) and 10 s (200 k-points) on 4 vCPUs (AMD EPYC).", "Our DFT code, r²SCAN single point with band energies, 2 runs (8 atoms, 36 k-points): 7 s (bands at 10 k-points) and 14 s (bands at 49 k-points) on 4 vCPUs (AMD EPYC).", "Our DFT code, HSE06 single point with band energies (8 atoms, 75 k-points, bands at 4 k-points): 49 s on 16 vCPUs (AMD EPYC).", "Our DFT code, r²SCAN single point with band energies (8 atoms, 75 k-points, bands at 4 k-points): 7 s on 4 vCPUs (AMD EPYC).", "Our DFT code, r²SCAN DFPT Γ-point phonons, permittivity and Born charges with their ground state (8 atoms, 75 k-points, further k-points of its own for the field's response): 36 s on 16 vCPUs (AMD EPYC).", "pydefect, finite-size charge corrections, 30 runs: 2 to 3 s each on 4 vCPUs (AMD EPYC), summing to 76 s.", "Its runs, timed or not, include those on the perfect crystal, and the semilocal search for the defect's structures."]}}